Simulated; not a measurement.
{"formula": "Tl4I3F", "space_group": "Immm", "property": "refractive index and optical absorption", "method": {"name": "r²SCAN+rVV10 by independent particles, moved to HSE06's gap, without excitons, local fields, phonons or spin–orbit coupling", "program": "dft", "known_error": "In our tests on 54 crystals with direct gaps over 1.2 eV, it missed the refractive index measured below the gap by 3% on average, while Abbe numbers were about a quarter too high, and absorption near the edge was often only half the measured."}, "notes": ["If p, d or f levels of Tl and I form a band edge, spin–orbit coupling mixes them, which can shrink the spread between polarisations.", "The onsets share the error of HSE06's gap. In our tests on ten halides of Tl or Pb, HSE06 without spin–orbit coupling missed the measured gap by 0.3 eV on average, either way.", "In our tests on five halides of Tl or Pb, HSE06's gap with the coupling was 0.4 to 1.0 eV narrower than the measured one.", "Coordinates of k are in the reciprocal axes of the conventional cell.", "The remaining notes are on the crystal's structure and ground state.", "Without spin–orbit coupling, the gap in r²SCAN+rVV10 of a halide of Tl or Pb is typically about 10% too narrow.", "With spin–orbit coupling a gap in r²SCAN+rVV10 is usually too narrow, so it needn't be nearer the real one than the gap without."], "caution": "Some of these results are doubtful; see the notes after them.", "values": {"refractive_index_at_long_wavelengths": 2.32, "electronic_permittivity": 5.4, "refractive_index_at_589_nm": 2.52, "refractive_index_at_589_nm_by_polarisation": {"along a": 2.53, "along b": 2.54, "along c": 2.49}, "birefringence_at_long_wavelengths": 0.042, "birefringence_at_589_nm": 0.053, "abbe_number": null, "onset_of_direct_absorption_at_1_per_μm_eV": 2.43, "onset_above_band_gap_eV": 0.21, "onset_of_direct_absorption_at_10_per_μm_eV": 3.43, "direct_absorption_at_589_nm_per_μm": 0, "efficiency_of_an_ideal_solar_cell_0.5_μm_thick_by_direct_absorption_percent": 13.3}, "structure": {"cell": {"a": 4.734, "b": 7.878, "c": 16.204}, "sites": [["Tl", "8l", 0, 0.2394, 0.3897], ["I", "2a", 0, 0, 0], ["I", "4j", 0.5, 0, 0.2911], ["F", "2c", 0.5, 0.5, 0]], "relaxed_in": "r²SCAN+rVV10", "starting_structure": "a calculated one from the Alexandria database"}, "ground_state": {"method": "r²SCAN+rVV10", "program": "dft", "energy_above_hull_meV_per_atom": 61, "magnetic_order": "none"}, "notes_on_the_results": {"notes": ["Every transition is moved up by 0.32 eV, which makes the least direct gap 2.22 eV, as in HSE06. That is also its band gap.", "The transition across r²SCAN+rVV10's least direct gap, at the zone-boundary point k = (0, 0, 1), is allowed: its Kane energy 2|p|²/m is 1.70 eV, as a mean over polarisations (0.00 along a, 5.1 along b and 0.00 along c).", "Some polarisation reaches 1 per μm at 2.25 eV, and at 3.16 eV all of them do, a spread of 0.91 eV. By axis, it is first reached at 3.16 eV along a, 2.25 eV along b and 2.46 eV along c.", "Up to 9 eV, the mean ε₂, smoothed by 0.1 eV, has a peak of 11 at 5.1 eV.", "The mean index rises by 0.1780 from 656 to 486 nm, for an Abbe number of 8.6, which doesn't count, since the crystal absorbs at or near those wavelengths.", "Sunlight (AM1.5G) offers 10.3 mA/cm² above the band gap of 2.22 eV, of which a film 500 nm thick on a mirror, with no reflection at its front, absorbs 7.6. With only the radiative loss of a perfect absorber with that gap, a film's efficiency would be 13.3%.", "Spin–orbit coupling, which is left out, narrows the least direct gap by 0.26 eV, and may move the onsets by as much. The absorption at 589 nm could then be much stronger."]}, "run_times": {"this_property": ["HSE06 single point with band energies (8 atoms, 45 k-points, bands at 5 k-points): 27 s on 16 vCPUs (Intel Xeon).", "r²SCAN+rVV10 single point with independent-particle optics (8 atoms, 72 k-points, 36-point k-mesh for the optics, 107 bands, k·p interpolation between the k-points): 42 s on 4 vCPUs (AMD EPYC).", "r²SCAN+rVV10 single point with independent-particle optics (8 atoms, 72 k-points, 1 k-point for the optics, 18 empty bands): 27 s on 4 vCPUs (AMD EPYC).", "Together these used 12 vCPU-minutes."]}}